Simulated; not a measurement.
{"formula": "VMoPd3", "space_group": "C2/m", "property": "electric field gradients and quadrupole couplings", "method": {"name": "r²SCAN", "program": "our DFT code", "known_error": "In our tests on 74 crystals, none a known magnet or with a U, 83 quadrupole couplings lay typically 10% from the measured ones, but small ones can be far off, and in four salts with nearly degenerate d orbitals Fe's Mössbauer splittings were mostly 1.6 to 3 times too large."}, "notes": ["The gradients are for atoms at rest. Vzz is the tensor's principal value of largest size. A coupling is the size of eQVzz/h, for the isotope's tabulated quadrupole moment Q (Stone, IAEA, INDC(NDS)-0833, 2021). A site's number counts its element's sites in the structure's order.", "The gradients are those of the magnetic state, whose order, uneven filling of the orbitals or slight distortion can give a site a gradient or an asymmetry that the structure's symmetry forbids. Where it makes a site's atoms differ, the largest is given. An NQR line leaves out the hyperfine field of that order, which would split it.", "The remaining notes are on the crystal's structure and ground state.", "r²SCAN can give a metal moments that are too large, or that the real one lacks, and can choose the wrong order."], "caution": "Some of these results are doubtful; see the notes after them.", "structure": {"cell": {"a": 14.177, "b": 3.835, "c": 5.563, "beta": 102.27}, "sites": [["V", "4i", 0.1019, 0, 0.0475], ["Mo", "4i", 0.2976, 0, 0.6324], ["Pd", "4i", 0.1022, 0, 0.5519], ["Pd", "4i", 0.2994, 0, 0.1431], ["Pd", "4i", 0.4969, 0, 0.7584]], "relaxed_in": "r²SCAN", "starting_structure": "a calculated one from the Alexandria database"}, "values": {"sites": {"V": {"Vzz_1e21_V_per_m2": 1.54, "asymmetry": 0.61, "Vzz_axis": "at 54° to its shortest bond (to Pd)", "isotope": "51V", "quadrupole_coupling_size_MHz": 1.94, "highest_NQR_line_MHz": 0.4}, "Mo": {"Vzz_1e21_V_per_m2": 1.42, "asymmetry": 0.37, "isotope": "95Mo", "quadrupole_coupling_size_MHz": 0.754, "highest_NQR_line_MHz": 0.22}, "Pd1": {"Vzz_1e21_V_per_m2": 2.81, "asymmetry": 0.3, "isotope": "105Pd", "quadrupole_coupling_size_MHz": 44.9, "highest_NQR_line_MHz": 13.2}, "Pd2": {"Vzz_1e21_V_per_m2": -1.59, "asymmetry": 0.99, "isotope": "105Pd", "quadrupole_coupling_size_MHz": 25.5, "highest_NQR_line_MHz": 6.75}, "Pd3": {"Vzz_1e21_V_per_m2": -2.71, "asymmetry": 0.16, "isotope": "105Pd", "quadrupole_coupling_size_MHz": 43.3, "highest_NQR_line_MHz": 12.9}}}, "ground_state": {"method": "r²SCAN", "program": "our DFT code", "energy_above_hull_meV_per_atom": 100, "magnetic_order": "antiferromagnetic"}, "notes_on_the_results": {"notes": ["By Löwdin's projections, V's d orbitals hold 3.76 electrons, and dxy + dx²−y² − (dxz + dyz)/2 − dz² is +0.08, with z along the axis of Vzz. These counts move charge from anions to cations, so they compare only between sites with like neighbours, and to about 0.03 electron. A positive imbalance makes Vzz more positive, but uneven p orbitals, which aren't counted, often outweigh it.", "The gradient at Pd1, Pd2 and Pd3 is what is left of large parts that cancel. In our repeats of gradients over 0.3 × 10²¹ V/m² that passed our other checks, our DFT code's and VASP's sizes differed by over a quarter at 3 of 36 sites of Pd and 12 of 55 of Pt.", "At Mo, Pd1, Pd2 and Pd3, a coarser mesh of k-points may change the gradient by up to a quarter, or by 0.04 × 10²¹ V/m² where it is small.", "Where the asymmetry is near 1, Vzz's sign and axis say little."]}, "run_times": {"this_property": ["Our DFT code, r²SCAN single point with electric field gradients, 2 runs (20 atoms, spin-polarised): 2.9 min (315 k-points) and 17 min (672 k-points) on 16 vCPUs.", "Our DFT code, r²SCAN single point (20 atoms, 315 k-points, spin-polarised): 9.6 min on 16 vCPUs (Intel Xeon).", "Together these used 7.8 vCPU-hours."]}}